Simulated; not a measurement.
{"formula": "Ba5Dy8Zn4O21", "space_group": "I4/m", "property": "lattice thermal conductivity", "of": {"temperature_K": 300}, "method": {"name": "the phonons' Boltzmann equation with three-phonon, four-phonon and isotope scattering, and wave-like tunnelling between branches, on forces from r²SCAN", "program": "Our DFT code, phono3py 4.13 and FourPhonon 1.3, with our own scripts for the force constants", "known_error": "Our test against measurement left out runs that failed such a check."}, "notes": ["The 4f levels of Dy, which scatter phonons and hold heat in a real crystal, are left out.", "An element's sites are numbered in the order in which the structure lists them.", "Wavevectors q are in the reciprocal axes of the conventional cell.", "Our tests of these vibrations against measurement had no crystal with a partly filled 4f shell in the core.", "The remaining notes are on the crystal's structure and ground state.", "Dy is calculated as trivalent, with its 4f electrons held in the core, so their moment and levels are left out. Its PAW file is pslibrary's, regenerated with an added f projector that was set by agreement with VASP.", "The gap in r²SCAN is usually too narrow, but the 4f levels that are left out, above all Pr's and Tb's, can really lie inside a wide gap, and make the real one narrower still."], "caution": "Some of these results are doubtful; see the notes after them.", "structure": {"cell": {"a": 13.743, "c": 5.701}, "sites": [["Ba", "2a", 0, 0, 0], ["Ba", "8h", 0.1392, 0.4649, 0], ["Dy", "8h", 0.1676, 0.7527, 0], ["Dy", "8h", 0.3571, 0.5881, 0], ["Zn", "8h", 0.0406, 0.2509, 0], ["O", "2b", 0, 0, 0.5], ["O", "8h", 0.037, 0.6284, 0], ["O", "16i", 0.0476, 0.8221, 0.2491], ["O", "16i", 0.1476, 0.2583, 0.2467]], "relaxed_in": "r²SCAN", "starting_structure": "a measured one from the Crystallography Open Database"}, "values": {"conductivity_W_per_m_K": null}, "ground_state": {"method": "r²SCAN", "program": "our DFT code", "energy_above_hull_meV_per_atom": 0, "magnetic_order_without_4f_moments": "none"}, "notes_on_the_results": {"notes": ["The conductivity isn't settled, since the mesh of phonons is too coarse for it.", "The solution itself came to 3.53 W/(m K), as a mean over directions. That and the figures below may be far off, and count as no values. The force constants were fitted to the forces in 38 randomly displaced supercells, with Born charges found by perturbation theory in our DFT code with r²SCAN.", "By direction, the solution came to 3.28 W/(m K) in the plane of a and b, and 4.03 along c.", "The heat capacity is 2.48 MJ/(m³ K). In displacements as large as classical thermal motion's, the cubic forces are 15% of the harmonic ones. The strongest bonds set that figure, which says little of a loosely held atom. Over all the modes, most of which carry little heat, the phonons' widths are on average 2.9% of their frequencies. Four-phonon collisions make 7% of the scattering of those that carry the heat.", "Half of the heat is carried by phonons below 46 cm⁻¹, and nine tenths below 138, in a spectrum that reaches 610. Half is carried by free paths of over 51 nm, in modes that hold 0.41% of the heat capacity. Half is carried by phonons that are faster than 2.7 km/s, and half by those that live longer than 17 ps. These medians follow whichever modes still carry the heat, so more scattering can raise them.", "By frequency, in steps of 25 cm⁻¹ from zero, the shares of the heat are 11, 46, 24, 5, 3, 2, 1, 1, 1 and 1%, with 5% above 250. By branch, counted from the lowest at each wavevector, the first 6 carry 20, 27, 26, 4, 3 and 1%, and the other 108 together 19%.", "These are the 8 modes with the largest shares of the heat on this mesh of 126 wavevectors, each with its number of equivalent wavevectors, its frequency, speed and lifetime, and their joint share: branch 3 at q = (1/3, 0, 0), ×4, 43 cm⁻¹, 5.1 km/s, 33 ps, 12.9%; branch 2 at q = (1/3, 0, 1/7), ×8, 38 cm⁻¹, 3.0 km/s, 28 ps, 6.7%; branch 3 at q = (0, 0, 1/7), ×2, 50 cm⁻¹, 5.6 km/s, 23 ps, 5.8%; branch 3 at q = (1/3, 0, 1/7), ×8, 59 cm⁻¹, 4.7 km/s, 8.9 ps, 5.0%; branch 2 at q = (1/3, 0, 0), ×4, 23 cm⁻¹, 2.8 km/s, 36 ps, 4.1%; branch 2 at q = (1/3, 1/3, 0), ×4, 34 cm⁻¹, 2.8 km/s, 40 ps, 4.0%; branch 1 at q = (1/3, 1/3, 1/7), ×8, 39 cm⁻¹, 2.6 km/s, 22 ps, 3.6%; branch 1 at q = (1/3, 0, 0), ×4, 19 cm⁻¹, 2.4 km/s, 42 ps, 3.6%. The modes nearest Γ also stand for the longer waves that the mesh misses, so their shares, and those of the lowest frequencies, depend on the mesh.", "It would be 6% higher without four-phonon scattering, the same with one isotope of each element, and the same by relaxation times, which treat every collision as resisting the flow. Tunnelling between modes gives 16% of it, or 0.57 W/(m K), which is left out of the shares of the heat above. Our own correction for the longest sound waves, which phono3py's mesh samples poorly, gives 19% of the conductivity. In grains of 100 nm, whose walls scatter every phonon, it is 2.42 W/(m K), or 69% as much. That includes 0.57 W/(m K) of tunnelling, which was calculated again with the walls' scattering added to the modes' widths. Of the heat in those grains, tunnelling aside, half is carried below 55 cm⁻¹ and nine tenths below 211, and the lowest three branches carry 61%. With tunnelling, the conductivity within such a grain is 2.13 W/(m K) along a, 2.13 along b and 2.98 along c. Tunnelling isn't calculated again for the mean values without four-phonon scattering and with one isotope of each element, but is held at 0.57 W/(m K).", "By the fitted force constants, the lowest optical mode at Γ is 66 cm⁻¹, moving the atoms mostly along c, with 80% of its kinetic energy on Dy (55% on Dy1 and 25% on Dy2) and 12% on O; and the lowest mode of the waves that double the cell, at q = (1/2, 1/2, 0), is 36 cm⁻¹, moving the atoms mostly along c, with 58% of its kinetic energy on Dy (31% on Dy2 and 26% on Dy1), 18% on Ba (10% on Ba2), 14% on O and 10% on Zn. Under 40 cm⁻¹ the fit can be off by tens of cm⁻¹, and can hide a weak instability. A mode can be low because its atoms are heavy, so these shares needn't show which atom is held most loosely.", "A separate calculation of its harmonic spectrum, by frozen waves, found no imaginary mode at its own wavevectors."]}, "run_times": {"this_property": ["Drawing of randomly displaced supercells: 2 s on 4 vCPUs (AMD EPYC).", "Our DFT code, r²SCAN single point, 40 runs: from 15 s (114 atoms, 3 k-points) to 70 s (190 atoms, 2 k-points) on 16 vCPUs, summing to 19 min.", "Our DFT code, r²SCAN single point, 2 runs (114 atoms, 1 k-point): 22 to 23 s each on 4 vCPUs (AMD EPYC).", "Our DFT code, r²SCAN DFPT permittivity and Born charges with their ground state (38 atoms, 24 k-points, 24-point k-mesh for the field's response in a reduced basis): 7.3 min on 16 vCPUs (AMD EPYC).", "phono3py and FourPhonon, phonon Boltzmann transport with three-phonon scattering and randomly sampled four-phonon processes, after a fit of force constants to given forces (38 atoms, 126 three-phonon q-points): 9.0 min on 16 vCPUs (AMD EPYC).", "Together these used 9.4 vCPU-hours."]}}